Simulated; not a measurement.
{"formula": "Na2YAcF8", "space_group": "I-4m2", "property": "relaxed structure and formation energy", "method": {"name": "r²SCAN", "program": "dft", "known_error": "On oxides and halides in our tests, it missed measured formation enthalpies by 0.07 eV per atom and volumes by 1% on average."}, "notes": ["A learned potential took the relaxation's first steps, and DFT finished it. No distortion of lower symmetry was looked for, except any that an order of spins or orbitals brings, so the crystal may be unstable against one.", "The values with spin–orbit coupling rest on a further run, with no atom moved. All the others leave it out.", "The hull is built from a list of measured and predicted phases of these elements, in the same method. Most of those were relaxed by a learned potential and then loosely by DFT, which in a few left the potential's cell as it was.", "In our tests the cohesive energies of 22 transition metals missed by 0.4 eV per atom on average, and a compound carries its elements' errors in proportion.", "A label such as Na1 counts that element's sites, in the structure's order.", "The formation energy is relative to bcc Na, hcp Y (ferromagnetic in r²SCAN, unlike the real metal; the moments lower that metal by about 40 meV per Y atom), fcc Ac and F₂ molecules.", "Our list of phases has no other structure of this formula, so none was compared.", "Actinium has no stable isotope, so this crystal is radioactive.", "The gap of a halide in r²SCAN is typically 25 to 35% too narrow, by our tests."], "structure": {"cell": {"a": 5.589, "c": 11.24}, "sites": [["Na", "2a", 0, 0, 0], ["Na", "2c", 0, 0.5, 0.25], ["Y", "2b", 0, 0, 0.5], ["Ac", "2d", 0, 0.5, 0.75], ["F", "16j", 0.2382, 0.2348, 0.6183]], "relaxed_in": "r²SCAN", "before_relaxation": {"source": "a calculated one from the Alexandria database", "space_group": "I-4m2", "cell": {"a": 5.669, "c": 11.337}, "sites": [["Na", "2a", 0, 0, 0], ["Na", "2c", 0, 0.5, 0.25], ["Y", "2b", 0, 0, 0.5], ["Ac", "2d", 0, 0.5, 0.75], ["F", "16j", 0.2357, 0.2358, 0.6189]]}}, "values": {"formation_energy_eV_per_atom": -3.971, "energy_above_hull_meV_per_atom": 52, "cohesive_energy_eV_per_atom": 5.37, "band_gap_eV": 7.35, "gap_is_direct": true, "least_direct_gap_eV": 7.35, "density_g_per_cm3": 4.86, "volume_Å3_per_atom": 14.63, "magnetic_order": "none", "formation_energy_with_spin_orbit_eV_per_atom": -3.97, "band_gap_with_spin_orbit_eV": 7.26, "least_direct_gap_with_spin_orbit_eV": 7.35, "dimensions_of_bonding": 3, "is_polar": false, "nearest_neighbours_Å": {"Y–F": 2.29, "Na–F": 2.46, "Ac–F": 2.48}, "neighbours": {"Na1": "8 F at 2.47 Å [NaF₈ cube]", "Na2": "8 F at 2.46 Å [NaF₈ cube]", "Y": "8 F at 2.29 Å [YF₈ cube]", "Ac": "8 F at 2.48 Å [AcF₈ cube]", "F": "1 Y at 2.29 Å, 2 Na at 2.46 and 2.47 Å and 1 Ac at 2.48 Å"}, "shortest_distances_of_other_pairs_Å": {"Na–Y": 3.95, "Na–Ac": 3.95, "Na–Na": 3.96, "Y–Ac": 3.96}, "lowest_mixture_of_other_formulas": [{"formula": "NaYF4", "space_group": "P3", "share_of_atoms": 0.5, "formation_energy_eV_per_atom": -4.011, "structure_is_from": "the Materials Project"}, {"formula": "AcF3", "space_group": "P6_3cm", "share_of_atoms": 0.333, "formation_energy_eV_per_atom": -4.577, "structure_is_by_analogy": true}, {"formula": "NaF", "space_group": "Fm-3m", "share_of_atoms": 0.167, "formation_energy_eV_per_atom": -2.951, "structure_is_from": "the Materials Project"}], "energy_above_that_mixture_meV_per_atom": 52}, "notes_on_the_results": {"notes": ["Through its 8 F, each Na shares edges with 4 Na, 4 Y and 4 Ac. Through its 8 F, Y shares edges with 8 Na and 4 Ac. Through its 8 F, Ac shares edges with 8 Na and 4 Y.", "No moments survive from a start with parallel spins.", "The band gap is direct, at Γ."]}, "run_times": {"relaxation_and_ground_state": ["The learned potential PET-MAD, first guess at the structure, which DFT may not use (12 atoms): 11 s on 4 vCPUs (AMD EPYC).", "r²SCAN single point, 3 runs (12 atoms): from 7 s (32 k-points) to 16 s (75 k-points, spin-polarised) on 4 vCPUs (AMD EPYC), summing to 34 s.", "r²SCAN relaxation (12 atoms, 75 k-points, 5 steps): 23 s on 4 vCPUs (AMD EPYC).", "r²SCAN single point with band energies, 2 runs (12 atoms, 75 k-points): 7 s (bands at 3 k-points) and 12 s (bands at 38 k-points) on 4 vCPUs (AMD EPYC).", "r²SCAN+SOC single point with band energies (12 atoms, 32 k-points, bands at 8 k-points): 36 s on 4 vCPUs (AMD EPYC).", "Together these used 8.2 vCPU-minutes."]}}